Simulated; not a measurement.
{"film": "amorphous In–Ga–Zn oxide (In:Ga:Zn = 1:4:1)", "defect": "one added H", "method": "Plane-wave PAW DFT in VASP 6.6.1, with the potentials In_d, Ga_d_GW, Zn, O and H, at 450 eV, in a periodic amorphous cell of about 72 metal atoms, made self-consistent at the one k-point (¼, ¼, ¼). Each run begins with a rough one in PBEsol, which in a charged cell gives a BRMIX warning, as it starts from neutral atoms. Every run is a single point at a structure that r²SCAN relaxed in our DFT code, in a cell that a learned potential had quenched. A defect's structure is a minimum from a search about one site. It needn't be the lowest there, nor its charge the stable one. The cell has one defect for about 100 O, and a uniform background cancels any charge. Its O are matched to the perfect film's by the least movement, which also names any vacant site, and a distance from the defect is from the nearest of that site and its H. r²SCAN and LAK are meta-GGAs, and HSE06 is a screened hybrid. A shift is a core electron's binding energy, as XPS sees it, less its element's mean in the perfect cell. An initial-state shift has no hole, and is that of the depth of r²SCAN's 1s level, for the metals too. A shift with the hole comes from the cost in total energy of taking an electron from one atom's O 1s, In 3d, Ga 2p or Zn 2p shell and out of the cell, while the valence electrons relax, without spin, and the atoms and the other core electrons are held. That cost less the 1s level's depth is set against its mean over eight O, or two atoms of that metal, drawn at random from the perfect cell, and the difference is added to the initial-state shift. A defect's cell is aligned with the perfect one on the levels of the half of the atoms that lie furthest from the defect. The atoms described are any hydroxyl's O, the nearest metal to any H on metal and, where electrons are trapped, the nearby metal or pair of metals whose spheres gain most s electrons in r²SCAN. Beside an H, those must also match the metals that hold the electrons in our DFT code. If that leaves no O or no metal, the most changed one is added, which is that within 4 Å whose 1s level the defect moves most, up or down. In, Ga and Zn count as bonded to O within 2.65, 2.35 and 2.5 Å, and to H within 2.45, 2.2 and 2.25, and H to O within 1.3.", "film's_making": "The film is modelled by 8 cubic, periodic and stoichiometric cells of 174 atoms, with no surface and no hydrogen of their own. A learned potential cooled each from a melt, at 10 K/ps from 1,900 to 700 K, at no pressure. r²SCAN relaxed the cells to zero pressure, though a cube keeps a shear stress of about 1 GPa, and aged them: it put a vacancy (neutral, and +2) or a proton at each O, or a hydride beside each metal atom, relaxed, undid that and relaxed again, and kept any form that was over 0.04 eV lower with no O–O or metal–metal bond. A wider search can still find lower ones. A sputtered or ALD film isn't made so, and its structure may differ.", "known_errors": "An initial-state shift can have the wrong sign beside a defect: in our first 450 or so defects, r²SCAN's hole added 0.4 to 1.0 eV at a hydroxyl, and took 0.3 to 1.0 eV from a metal with trapped electrons, 0.2 ± 0.1 from a hydride's metal and 0.1 ± 0.2 from an O beside a vacancy. Beside a charged defect that was alone, with no free carriers, the shifts would be roughly 0.2 eV higher for each positive charge and lower for each negative one, which can be 100% of them, and that isn't added. The few drawn atoms leave the zero of the shifts with a hole unsure by about 0.04 eV, or 8% of a shift of 0.5 eV. In five defects' cells, a cutoff of 600 eV or four k-points moved r²SCAN's shifts by at most 0.01 eV, or 2% of their mean size. Between gases, such shifts were within about 5% of those of PySCF with all electrons, though each metal had only two or three gases. No larger cell was tried, and no second code has repeated a film.", "lab_check": "Against hydroxyls' measured O 1s shifts in eight crystalline hydroxides and oxyhydroxides, r²SCAN's were 14% (0.16 eV) off on average, mostly too small, which passes our bar of 25%. LAK's and HSE06's were 12% off. In amorphous InGaZnO₄, ZnGa₂O₄ and ZnAl₂O₄, seven separations of O 1s from a metal's line, less the same in that metal's own oxide, were 92% (0.23 eV) off in r²SCAN, which misses that bar, though the sources themselves scatter by 0.1 to 0.3 eV. The shifts of metal–metal bonds in GaSe and InSe had the right sign and were 33% too small, but are too few for a test. No shift at a vacancy or a hydride was checked.", "series": "XPS shifts: added H atoms in amorphous In–Ga–Zn oxide (In:Ga:Zn = 1:4:1)", "cell": {"name": "cell 3, site 107", "atoms_with_no_defect": "In12 Ga48 Zn12 O102", "side_Å": 12.95, "film's_density_g/cm³": 5.53}, "charge": "+1", "hydrogen_is": "a hydroxyl", "atoms_within_4_Å_of_the_defect_or_described_below,_by_their_numbers_in_this_cell,_xyz_in_Å": "H 174: 0.00 0.00 0.00; O 172: -0.13 0.82 -0.60; O 109: 0.24 -1.16 0.96; Ga 23: 0.49 2.13 0.64; In 8: -2.17 0.24 -1.26; In 7: 0.39 -2.35 -0.83; Ga 45: 1.75 -0.60 1.82; O 133: -1.70 -1.75 -1.02; O 113: 1.79 1.23 1.62; O 158: 1.18 -0.90 -2.30; Ga 56: 1.54 0.96 -2.18; O 107: -0.71 1.93 2.14; Zn 60: -1.37 -2.26 1.58; O 150: 2.07 2.36 -1.04; O 89: -3.18 1.29 0.21; Ga 40: -2.55 1.73 1.85; O 166: 3.26 -1.18 0.94; O 74: -0.06 3.69 -0.03; O 87: -0.40 -3.81 0.81; O 145: -2.20 0.89 -3.15", "atoms": [{"line": "O 1s of atom 172", "is": "a hydroxyl's O", "neighbours_(and_how_many_O_each_metal_has)": "Ga at 1.91 Å (5 O), In at 2.22 Å (5 O), Ga at 2.30 Å (5 O); H at 1.022 Å", "from_the_defect_Å": 1.02, "in_the_perfect_film": "Ga at 1.84 Å (4 O), Ga at 1.96 Å (5 O), In at 2.11 Å (5 O)", "moved_from_there_Å": 0.28, "initial-state_shift_in_r²SCAN_eV": 0.93, "of_which_the_change_from_the_perfect_film_eV": 1.28, "shift_with_the_hole_eV": {"r²SCAN": 1.28, "LAK": 1.39, "HSE06": 1.3}}, {"line": "Ga 2p of atom 56", "is": "the most changed metal within 4 Å", "neighbours": "O at 1.87, 1.88, 1.91, 1.94 and 2.30 Å; nearest metal Zn at 2.98 Å", "from_the_defect_Å": 2.84, "in_the_perfect_film": "O at 1.89, 1.90, 1.94, 1.96 and 2.06 Å; nearest metal Zn at 3.00 Å", "moved_from_there_Å": 0.15, "initial-state_shift_in_r²SCAN_eV": 0.48, "of_which_the_change_from_the_perfect_film_eV": 0.48, "shift_with_the_hole_eV": {"r²SCAN": 0.47, "LAK": 0.52, "HSE06": 0.49}}], "other_atoms_within_4_Å": {"columns": "the atom (and its neighbours), its distance from the defect in Å, its initial-state shift in r²SCAN, and the change in that from the perfect film, in eV", "rows": ["O 109 (InGaZn) 1.52 0.32 0.59", "Ga 23 (5 O, was 4 O) 2.28 0.23 0.38", "In 8 (5 O) 2.52 -0.20 0.24", "In 7 (6 O) 2.52 0.16 0.23", "Ga 45 (4 O) 2.60 0.10 0.24", "O 133 (In2Ga) 2.65 -0.37 0.17", "O 113 (Ga3) 2.71 0.51 0.13", "O 158 (InGa2) 2.73 0.53 0.33", "O 107 (Ga3) 2.96 0.31 0.02", "Zn 60 (4 O) 3.08 0.07 0.19", "O 150 (Ga2Zn2, was GaZn2) 3.30 0.10 0.47", "O 89 (In2Ga) 3.44 -0.05 0.04", "Ga 40 (4 O) 3.60 -0.08 0.04", "O 166 (Ga2Zn) 3.60 0.17 0.09", "O 74 (InGaZn) 3.69 -0.31 0.23", "O 87 (InGaZn2) 3.92 -0.15 0.22", "O 145 (InGa2) 3.95 -0.28 0.14"]}, "initial-state_shifts_in_r²SCAN_of_the_cell's_101_O_other_than_a_hydroxyl's": {"mean_change_from_the_perfect_film_of_the_11_within_4_Å_eV": 0.22, "greatest_eV": {"here": 0.78, "at_the_same_sites_in_the_perfect_film": 0.74}, "number_over_+0.8_eV": {"here": 0, "at_the_same_sites_in_the_perfect_film": 0}}, "rough_addition_to_the_shifts_beside_the_defect_if_it_were_alone,_with_no_background_or_free_carriers,_as_a_point_charge_in_the_film's_calculated_static_permittivity_eV": 0.22, "mean_seconds_for_one_hole_on_16_vCPUs,_with_the_last_two_starting_from_r²SCAN's_orbitals": {"the start in PBEsol": 265, "r²SCAN": 408, "LAK": 390, "HSE06": 2959}, "run_times": ["r²SCAN ground state, with core levels and field gradients, in VASP, 2 runs (174 to 175 atoms): 761 to 809 s each on 16 vCPUs (AMD EPYC).", "single points with a core hole in r²SCAN, then LAK, then HSE06, in VASP, 2 runs (175 atoms): 3,648 to 4,398 s each on 16 vCPUs (AMD EPYC, Intel Xeon).", "LAK ground state, with core levels and field gradients, in VASP (175 atoms): 880 s on 16 vCPUs (AMD EPYC).", "HSE06 ground state, with core levels and field gradients, in VASP (175 atoms): 3,625 s on 16 vCPUs (AMD EPYC)."]}